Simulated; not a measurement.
{"formula": "CaCu2O3", "space_group": "Cmmm", "property": "electric field gradients and quadrupole couplings", "method": {"name": "r²SCAN+U (U = 3 eV on Cu)", "program": "dft", "known_error": "In our tests on 74 crystals, none a known magnet or with a U, 83 quadrupole couplings lay typically 10% from the measured ones, but small ones can be far off, and in four salts with nearly degenerate d orbitals Fe's Mössbauer splittings were mostly 1.6 to 3 times too large."}, "notes": ["The gradients are for atoms at rest. Vzz is the tensor's principal value of largest size. A coupling is the size of eQVzz/h, for the isotope's tabulated quadrupole moment Q (Stone, IAEA, INDC(NDS)-0833, 2021). A site's number counts its element's sites in the structure's order.", "The gradients are those of the magnetic state, whose order, uneven filling of the orbitals or slight distortion can give a site a gradient or an asymmetry that the structure's symmetry forbids. Where it makes a site's atoms differ, the largest is given. An NQR line leaves out the hyperfine field of that order, which would split it.", "The remaining notes are on the crystal's structure and ground state.", "In our tests on ten oxides and oxychlorides of divalent Cu, the gap in r²SCAN with a U missed measured ones by 0.4 eV on average, and was from 1.0 too narrow to 0.4 too wide.", "r²SCAN+U can choose the wrong magnetic order, or give one to a crystal that really has none."], "caution": "Some of these results are doubtful; see the notes after them.", "values": {"sites": {"Ca": {"Vzz_1e21_V_per_m2": -0.92, "asymmetry": 0.7, "isotope": "43Ca", "quadrupole_coupling_size_MHz": 0.904, "highest_NQR_line_MHz": 0.184}, "Cu": {"Vzz_1e21_V_per_m2": -4.37, "asymmetry": 0.41, "Vzz_axis": "along c", "isotope": "63Cu", "quadrupole_coupling_size_MHz": 23.3, "highest_NQR_line_MHz": 12.0}, "O1": {"Vzz_1e21_V_per_m2": 10.2, "asymmetry": 0.37, "isotope": "17O", "quadrupole_coupling_size_MHz": 6.32, "highest_NQR_line_MHz": 1.85}, "O2": {"Vzz_1e21_V_per_m2": -7.57, "asymmetry": 0.99, "isotope": "17O", "quadrupole_coupling_size_MHz": 4.69, "highest_NQR_line_MHz": 1.24}}}, "structure": {"cell": {"a": 3.879, "b": 11.436, "c": 3.215}, "sites": [["Ca", "2a", 0, 0, 0], ["Cu", "4j", 0, 0.3336, 0.5], ["O", "2c", 0.5, 0, 0.5], ["O", "4j", 0, 0.1656, 0.5]], "relaxed_in": "r²SCAN+U (U = 3 eV on Cu)", "starting_structure": "a calculated one from the Open Quantum Materials Database"}, "ground_state": {"method": "r²SCAN+U", "program": "dft", "energy_above_hull_meV_per_atom": 39, "magnetic_order": "antiferromagnetic"}, "notes_on_the_results": {"notes": ["By Löwdin's projections, Cu's d orbitals hold 9.33 electrons, and dxy + dx²−y² − (dxz + dyz)/2 − dz² is −0.54, with z along the axis of Vzz. These counts move charge from anions to cations, so they compare only between sites with like neighbours, and to about 0.03 electron. A positive imbalance makes Vzz more positive, but uneven p orbitals, which aren't counted, often outweigh it.", "Where the asymmetry is near 1, Vzz's sign and axis say little.", "The remaining notes are on the crystal's structure and ground state.", "Another structure of this formula, one from the Materials Project in space group Pmmn, lies 9 meV per atom below the crystal.", "The electrons with a U may settle in several states, and this is the lowest that a search found in this cell."]}, "run_times": {"this_property": ["r²SCAN+U single point with electric field gradients (12 atoms, 300 k-points, spin-polarised): 16 s on 16 vCPUs (Intel Xeon).", "r²SCAN+U single point (12 atoms, 300 k-points, spin-polarised): 16 s on 16 vCPUs (AMD EPYC).", "Together these used 8.5 vCPU-minutes."]}}